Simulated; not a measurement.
{"formula": "Cr5Ge3", "space_group": "I4/mcm", "property": "relaxed structure and ground state", "method": {"name": "r²SCAN+D3", "program": "dft", "in_general": "The crystal is relaxed with density functional theory in a plane-wave PAW code, using r²SCAN+D3, with spin. That is r²SCAN, a meta-GGA functional, with the D3(BJ) correction for dispersion forces. DFT starts from a learned potential's guess (PET-MAD or PET-OMat) where that lies near the starting structure, and from the starting structure too where the guess goes far. A few collinear magnetic orders are tried wherever a moment survives, and the relaxation keeps the starting symmetry unless such an order lowers it. All this is at 0 K, for perfectly ordered crystals, without zero-point energy, spin–orbit coupling or a Hubbard U. D3 adds an attraction between pairs of atoms, whose strength goes by their elements and their numbers of neighbours. It is used with Becke–Johnson damping and without its three-body term. D4 has one, but its pair terms differ too, since they depend on charges and have other fitted numbers. In the binding between layers, chains or molecules, that difference outweighed the triples in about half of 38 crystals that we compared. For some elements the pairs' strength can change abruptly with the number of neighbours, which put steps of up to 75 meV per atom in the energies of their measured crystals as we scaled the cells. Such steps turned up with Cr, Mn, Fe, Co, Ni, Ge, Mo, Tc, Ru, Pd, In, Sn, W, Re, Tl and Pb, though seldom with some of them.", "caveats": ["In our tests, without D3, r²SCAN made most magnetic metals' net moments too large, a few by over half. A weak moment can be several times too large, and even a large one may not be real.", "r²SCAN puts the magnetic metals Cr, Fe and Co too low in energy beside many of their compounds, so one that has been made can seem unstable, most of all where that element is among its competing phases. In our tests, the formation energies of CoSb, Co₂P, Zr₂Co, HfCo₂, FeGe, FeSi and Cr₃Si lay about 0.1 to 0.2 eV per atom above measured ones, but those of Pt's alloys with Cr or Fe (CrPt₃, FePt, FePt₃ and Fe₃Pt) lay about as far below."]}, "notes": ["r²SCAN puts the magnetic metals Cr, Fe and Co too low in energy beside many of their compounds, so one that has been made can seem unstable, most of all where that element is among its competing phases. In our tests, the formation energies of CoSb, Co₂P, Zr₂Co, HfCo₂, FeGe, FeSi and Cr₃Si lay about 0.1 to 0.2 eV per atom above measured ones, but those of Pt's alloys with Cr or Fe (CrPt₃, FePt, FePt₃ and Fe₃Pt) lay about as far below.", "In our tests, without D3, r²SCAN made most magnetic metals' net moments too large, a few by over half. A weak moment can be several times too large, and even a large one may not be real.", "The dispersion term of r²SCAN+D3 can change abruptly with an atom's number of neighbours. As we scaled measured crystals' cells, this put steps of up to 53 meV per atom in the energies of some with Cr, and of up to 5 meV per atom in the energies of some with Ge. We didn't check this crystal or its elements' references for such a step. One could make its cell and energy wrong."], "caution": "Some of these results are doubtful; see the notes after them.", "structure": {"cell": {"a": 9.659, "c": 4.913}, "sites": [["Cr", "4b", 0, 0.5, 0.25], ["Cr", "16k", 0.0761, 0.2319, 0], ["Ge", "4a", 0, 0, 0.25], ["Ge", "8h", 0.167, 0.667, 0]], "relaxed_in": "r²SCAN+D3", "starting_structure": "a calculated one from the Materials Project", "before_relaxation": {"space_group": "I4/mcm", "cell": {"a": 9.321, "c": 4.717}, "sites": [["Cr", "4b", 0, 0.5, 0.25], ["Cr", "16k", 0.0782, 0.2351, 0], ["Ge", "4a", 0, 0, 0.25], ["Ge", "8h", 0.1666, 0.6666, 0]]}}, "values": {"volume_Å3_per_atom": 14.32, "density_g_per_cm3": 6.92, "formation_energy_eV_per_atom": -0.025, "band_gap_eV": 0.0, "magnetic_order": "antiferromagnetic", "net_spin_moment_μB_per_formula_unit": 0.0, "largest_atomic_spin_moment_μB": 2.94}, "notes_on_the_results": {"notes": ["Relaxed Cr₅Ge₃: space group I4/mcm, 16 atoms in the primitive cell, 14.32 Å³ per atom, 6.92 g/cm³", "Neighbours: Cr1 has 10 Cr (2 at 2.46 and 8 at 2.96 Å) and 4 Ge at 2.59 Å. Cr2 has 6 Ge at 2.54 to 2.79 Å and 5 Cr (1 at 2.62, 2 at 2.86 and 2 at 2.96 Å). Ge1 has 2 Ge at 2.46 Å and 8 Cr at 2.66 Å. Ge2 has 10 Cr at 2.54 to 2.79 Å.", "Formation energy: −0.025 eV per atom, from antiferromagnetic bcc Cr (space group Im-3m) and Ge (space group Fd-3m).", "Magnetism: antiferromagnetic, with no net moment. Spins are opposed in all of the Cr1–Cr1 pairs at 2.46 Å and in all of the Cr2–Cr2 pairs at 2.62 Å. The moments within atomic spheres, whose radii are about 0.4 of each atom's shortest bond and so grow with it, are Cr1 ±2.85, Cr2 ±2.94 μB.", "This is the lowest state found from 87 collinear starts. On one structure close to the final one, rougher runs with fewer k-points give the states these energies in meV per Cr, by the share of pairs that are opposed: this order (all of Cr1–Cr1 at 2.46 Å, all of Cr2–Cr2 at 2.62 Å, all at 2.86 Å, half of Cr1–Cr2 at 2.96 Å and all of Cr2–Cr2 at 3.25 Å), −176; all of Cr1–Cr1 at 2.46 Å, all of Cr2–Cr2 at 2.62 Å, none at 2.86 Å, half of Cr1–Cr2 at 2.96 Å and all of Cr2–Cr2 at 3.25 Å, −75; all of Cr1–Cr1 at 2.46 Å, none of Cr2–Cr2 at 2.62 Å, all at 2.86 Å, half of Cr1–Cr2 at 2.96 Å and none of Cr2–Cr2 at 3.25 Å, −31; none of Cr1–Cr1 at 2.46 Å, none of Cr2–Cr2 at 2.62 Å, none at 2.86 Å, all of Cr1–Cr2 at 2.96 Å and none of Cr2–Cr2 at 3.25 Å, 0. With each relaxed and with the full k-points, this state lies 197 meV per Cr below the state that parallel spins led to. Some spins of a parallel start turned over by themselves, so there is no relaxed parallel state to compare with. The list leaves out further states, from −3.5 up.", "This order shifts atoms by up to 0.07 Å, which is averaged out in the structure above.", "Band gap (r²SCAN+D3): none, so it is a metal. The density of states at the Fermi level, averaged over about 0.1 eV, is 0.61 per eV per atom."]}, "run_times": {"this_calculation": ["r²SCAN+D3 single point (16 atoms, 45 k-points, spin-polarised): 3.8 min on 4 vCPUs (Intel Xeon).", "r²SCAN+D3 single point, 17 runs (spin-polarised, light settings): from 36 s to 8.5 min (both of those: 16 atoms, 160 k-points) on 16 vCPUs, summing to 61 min.", "r²SCAN+D3 single point, 6 runs (16 atoms, 160 k-points, spin-polarised, light settings): 3.3 to 8.8 min each on 32 vCPUs, summing to 36 min.", "r²SCAN+D3 relaxation, 7 runs (spin-polarised): from 19 s (16 atoms, 180 k-points, 6 steps) to 2.0 min (16 atoms, 180 k-points, 8 steps) on 16 vCPUs, summing to 6.7 min.", "r²SCAN+D3 single point, 7 runs (16 atoms, 160 k-points, light settings): from 15 s to 63 s (spin-polarised) on 4 vCPUs, summing to 3.3 min.", "r²SCAN+D3 single point, 64 runs (spin-polarised): from 7 s (16 atoms, 160 k-points, light settings) to 2.6 min (32 atoms, 96 k-points, light settings) on 16 vCPUs, summing to 39 min.", "r²SCAN+D3 single point, with its SCF unconverged, 2 runs (16 atoms, spin-polarised, light settings): 2.8 min (160 k-points) and 3.9 min (192 k-points) on 4 vCPUs (AMD EPYC).", "r²SCAN+D3 single point with band energies (16 atoms, 375 k-points, bands at 166 k-points, spin-polarised): 3.5 min on 16 vCPUs (Intel Xeon).", "s-dftd3, D3 dispersion energies at several volumes (16 atoms): 1 s on 4 vCPUs (AMD EPYC).", "Together these used 49 vCPU-hours."]}}